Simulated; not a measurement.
{"formula": "Co2PdPt", "space_group": "Cmmm", "property": "electric field gradients and quadrupole couplings", "method": {"name": "r²SCAN", "program": "our DFT code", "known_error": "These runs use our DFT code's usual PAW data, as the ground state did."}, "notes": ["The gradients are for atoms at rest. Vzz is the tensor's principal value of largest size. A coupling is the size of eQVzz/h, for the isotope's tabulated quadrupole moment Q (Stone, IAEA, INDC(NDS)-0833, 2021).", "Spin–orbit coupling is left out, which can move the gradients at and beside Pt. In our tests it moved some heavy elements' by next to nothing, and Bi's in Bi₂Se₃ by over half.", "We haven't compared a gradient at Pt with measurement, so the known error doesn't cover it.", "The gradients are those of the magnetic state, whose order, uneven filling of the orbitals or slight distortion can give a site a gradient or an asymmetry that the structure's symmetry forbids. Where it makes a site's atoms differ, the largest is given. An NQR line leaves out the hyperfine field of that order, which would split it.", "The remaining notes are on the crystal's structure and ground state.", "r²SCAN puts the magnetic metals Cr, Fe and Co too low in energy beside many of their compounds, so one that has been made can seem unstable, most of all where that element is among its competing phases.", "r²SCAN can give a metal moments that are too large, or that the real one lacks, and can choose the wrong order."], "caution": "Some of these results are doubtful; see the notes after them.", "values": {"sites": {"Co": {"Vzz_1e21_V_per_m2": -5.76, "asymmetry": 0.06, "isotope": "59Co", "quadrupole_coupling_size_MHz": 58.5, "highest_NQR_line_MHz": 12.5}, "Pd": {"Vzz_1e21_V_per_m2": -2.61, "asymmetry": 0.8, "isotope": "105Pd", "quadrupole_coupling_size_MHz": 41.6, "highest_NQR_line_MHz": 11.4}, "Pt": {"Vzz_1e21_V_per_m2": -7.29, "asymmetry": 0.87, "Vzz_axis": "along c (towards a neighbouring Pt)"}}}, "structure": {"cell": {"a": 5.325, "b": 7.469, "c": 2.662}, "sites": [["Co", "4e", 0.25, 0.25, 0], ["Pd", "2c", 0.5, 0, 0.5], ["Pt", "2d", 0, 0, 0.5]], "relaxed_in": "r²SCAN", "starting_structure": "a calculated one from the Alexandria database"}, "ground_state": {"method": "r²SCAN", "program": "our DFT code", "energy_above_hull_meV_per_atom": 53, "magnetic_order": "ferromagnetic"}, "notes_on_the_results": {"notes": ["By Löwdin's projections in our DFT code, Pt's d orbitals hold 9.03 electrons, and dxy + dx²−y² − (dxz + dyz)/2 − dz² is +0.04, with z along the axis of Vzz. These counts move charge from anions to cations, so they compare only between sites with like neighbours, and to about 0.03 electron. A positive imbalance makes Vzz more positive, but uneven p orbitals, which aren't counted, often outweigh it.", "The gradient at Pd and Pt is what is left of large parts that cancel. In our repeats of gradients over 0.3 × 10²¹ V/m² that passed our other checks, our DFT code's and VASP's sizes differed by over a quarter at 3 of 36 sites of Pd.", "At Co and Pd, a coarser mesh of k-points may change the gradient by up to a quarter, or by 0.04 × 10²¹ V/m² where it is small.", "Where the asymmetry is near 1, Vzz's sign and axis say little."]}, "run_times": {"this_property": ["Our DFT code, r²SCAN single point with electric field gradients (4 atoms, 18,522 k-points, spin-polarised): 93 s on 16 vCPUs (Intel Xeon).", "Our DFT code, r²SCAN single point with electric field gradients on a coarser k-mesh as a check (4 atoms, 8,100 k-points, spin-polarised): 59 s on 16 vCPUs (Intel Xeon).", "Our DFT code, r²SCAN single point (4 atoms, 4,000 k-points, spin-polarised): 77 s on 16 vCPUs (Intel Xeon).", "Together these used 61 vCPU-minutes."]}}